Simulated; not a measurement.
{"formula": "TiTaMo4", "space_group": "Cmmm", "property": "Bader charges", "method": {"name": "r²SCAN, with Bader's analysis of the density", "program": "our DFT code", "known_error": "In our tests on over 100 crystals, our DFT code's and VASP's mean charges of an element differed by 0.01 e in the median, and by about 0.3 e at most, in perchlorates, where our DFT code's match a calculation with all the electrons."}, "notes": ["A Bader charge is not an oxidation state: in a salt it's usually smaller, and in an alloy it also counts how the atoms share the space.", "Our own script averages the atoms' charges, and gives any maximum of the density on a bond between two like atoms of a non-metal or metalloid to those atoms.", "Electrons between the atoms, as in an electride, count as an atom's unless the density has a maximum there.", "The values leave out spin–orbit coupling."], "values": {"mean_charges_e": {"Ti": 1.22, "Ta": 0.37, "Mo": -0.4}, "mean_basin_volumes_Å3": {"Ti": 10.1, "Ta": 16.4, "Mo": 17.4}}, "structure": {"cell": {"a": 4.467, "b": 9.619, "c": 4.468}, "sites": [["Ti", "2a", 0, 0, 0], ["Ta", "2c", 0.5, 0, 0.5], ["Mo", "4i", 0, 0.3269, 0], ["Mo", "4j", 0, 0.1715, 0.5]], "relaxed_in": "r²SCAN", "starting_structure": "a calculated one from the Alexandria database"}, "ground_state": {"method": "r²SCAN", "program": "our DFT code", "energy_above_hull_meV_per_atom": 0, "magnetic_order": "none"}, "run_times": {"this_property": ["Our DFT code, r²SCAN single point with Bader charges (6 atoms, 900 k-points): 31 s on 4 vCPUs (AMD EPYC)."]}}